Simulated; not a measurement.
{"formula": "MnP2O7", "space_group": "P2_1/c", "property": "band gap", "method": {"name": "HSE06, without phonons or spin–orbit coupling", "program": "dft", "known_error": "In our tests on 44 magnetic insulators of 3d metals, HSE06 missed the measured gap, mostly an edge of absorption, by 0.7 eV on average, and was usually too wide."}, "notes": ["The least direct gap is taken within one spin.", "Excitations within a partly filled d shell can absorb light far below this gap.", "Coordinates of k are in the reciprocal axes of the conventional cell.", "The remaining notes are on the crystal's structure and ground state.", "r²SCAN+U can choose the wrong magnetic order, or give one to a crystal that really has none."], "caution": "The crystal's structure or ground state is in some doubt; see the notes after the results.", "values": {"band_gap_eV": 2.93, "gap_type": "between opposite spins", "valence_top_at": "zone-boundary point k = (0.5, 0, 0)", "conduction_bottom_at": "Γ", "least_direct_gap_eV": 3.03, "least_direct_gap_at": "zone-boundary point k = (0.5, 0, 0)", "sizes_of_the_largest_moments_within_atomic_spheres_μB": {"Mn": 2.59}}, "structure": {"cell": {"a": 7.035, "b": 7.678, "c": 9.307, "beta": 113.28}, "sites": [["Mn", "2a", 0, 0, 0], ["Mn", "2d", 0.5, 0, 0.5], ["P", "4e", 0.0674, 0.1751, 0.3188], ["P", "4e", 0.3454, 0.746, 0.2074], ["O", "4e", 0.0619, 0.1782, 0.1536], ["O", "4e", 0.11, 0.1408, 0.8852], ["O", "4e", 0.1559, 0.6215, 0.1898], ["O", "4e", 0.21, 0.0362, 0.4233], ["O", "4e", 0.2629, 0.599, 0.5992], ["O", "4e", 0.4546, 0.7046, 0.8787], ["O", "4e", 0.4935, 0.6355, 0.1647]], "relaxed_in": "r²SCAN+U (U = 1.7 eV on Mn)", "starting_structure": "a calculated one from the Materials Project"}, "ground_state": {"method": "r²SCAN+U", "program": "dft", "energy_above_hull_meV_per_atom": 0, "band_gap_eV": 1.79, "magnetic_order": "ferrimagnetic"}, "notes_on_the_results": {"notes": ["The valence top is in the spin of the negative moments, and the conduction bottom in the other.", "The remaining notes are on the crystal's structure and ground state.", "Its opposed Mn moments are equal, as in an antiferromagnet, and it counts as ferrimagnetic only because no symmetry relates their sites.", "In rougher runs, whose k-points may differ, another magnetic order lies only 0.8 meV per Mn above the one that is given, and has a gap in r²SCAN+U that is about 0.4 eV wider."]}, "run_times": {"this_property": ["HSE06 single point with band energies (40 atoms, 20 k-points, bands at 7 k-points, spin-polarised): 94 s on 16 vCPUs (AMD EPYC)."]}}